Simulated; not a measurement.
{"formula": "AgCu2TaSe4", "space_group": "P-42m", "property": "point defect", "of": {"defect": "W on Ta's site"}, "method": {"name": "HSE06 supercell at one k-point, with the atoms held where r²SCAN+rVV10 left them after a search in PBEsol, and corrected for its size", "program": "VASP 6.6.1, with our DFT code for the band gap and the permittivities, and pydefect 0.10.1 for the correction"}, "notes": ["Charges from +1 to −1 were calculated, in a supercell of 48 atoms whose images lie 10.0 Å apart. There, at one mean-value k-point, away from Γ, VASP relaxed eleven defect structures with PBEsol, and then, with r²SCAN+rVV10, the best at each charge that the defect held. A relaxation stops, often at its first step in the second functional, once it is predicted to gain under 4 meV more in the first or 8 meV in the second, and that gain is counted. One that runs out of steps may have up to 50 meV left. The size correction (after Kumagai and Oba) uses a static permittivity of 6.1 to 6.7 by axis.", "Where W has a partly filled d or f shell, its levels are less sure, since its structures and spins come from semilocal functionals, and a hybrid too can misplace such a shell.", "Each charge's spin was chosen at a k-point that splits degenerate levels, and in PBEsol unless another came close there, so a higher one may be the true one. Only the nearest neighbours are listed, so longer bonds may be left out.", "Spin–orbit coupling is left out, though it is strong in the 5d shell of W, so any level or spin that involves that shell is less sure.", "The remaining notes are on the crystal's structure and ground state.", "r²SCAN+rVV10 puts Cu's and Ag's filled d levels too high, so such a compound's gap is typically 0.6 to 1.1 eV too narrow, and can close."], "values": {"host_band_gap_eV": 2.31, "stable_charges": [1, 0, -1], "transition_levels": [{"charges": "+1/0", "above_valence_band_eV": 1.19, "below_conduction_band_eV": 1.12}, {"charges": "0/-1", "above_valence_band_eV": 2.18, "below_conduction_band_eV": 0.13}]}, "structure": {"cell": {"a": 5.651, "c": 6.056}, "sites": [["Ag", "1a", 0, 0, 0], ["Cu", "2f", 0.5, 0, 0.5], ["Ta", "1c", 0, 0, 0.5], ["Se", "4n", 0.2555, 0.2555, 0.2748]], "relaxed_in": "r²SCAN+rVV10", "starting_structure": "a calculated one, made by putting other elements into a structure from the Materials Project or the Crystallography Open Database and relaxing it with the learned potential PET-OMat"}, "ground_state": {"method": "r²SCAN+rVV10", "program": "our DFT code", "energy_above_hull_meV_per_atom": 0, "magnetic_order": "none"}, "notes_on_the_results": {"notes": ["VASP then ran HSE06 on three of the defect's structures and on the perfect cell, with the atoms held. Those are the states that were stable in r²SCAN or might become so, with any other spin that lay lowest in PBEsol but that neither of the two could hold, and the hybrid hasn't tested any other charge. The valence-band top is the perfect cell's highest level, moved by r²SCAN's step from its k-point to the true top, and the gap of 2.3 eV is HSE06's by our DFT code. These values leave out spin–orbit coupling, which narrows the ground state's gap by 0.03 eV.", "As the Fermi level rises through the gap, the defect's charge goes from +1 to 0, then −1. (+1/0) lies 1.19 eV above the valence-band top and 1.12 eV below the conduction-band bottom. (0/−1) lies 2.18 eV above the valence-band top and 0.13 eV below the conduction-band bottom.", "Counting from the valence-band top, the study from r²SCAN+rVV10's energies, in the same gap, has (+1/0) at 1.28 eV; (0/−1) at 2.11 eV.", "At a charge of +1, it has 4 Se at 2.41 Å and 4 Cu at 2.81 Å, where Ta had 4 Se at 2.46 Å and 4 Cu at 2.83 Å. At a charge of 0, with one unpaired electron and 83% of the atoms' spin on one W, it has 4 Se at 2.43 Å and 4 Cu at 2.81 Å, where Ta had 4 Se at 2.46 Å and 4 Cu at 2.83 Å. At a charge of −1, with two unpaired electrons and 78% of the atoms' spin on one W, it has 4 Se at 2.48 Å and 4 Cu at 2.82 Å, where Ta had 4 Se at 2.46 Å and 4 Cu at 2.83 Å."], "on_the_method": {"known_error": "Twenty donors' levels were 0.13 eV from measured ones on average, but the eight deeper than 0.1 eV were 0.3 off and the worst 1.2."}}, "run_times": {"this_property": ["Our DFT code, r²SCAN single point, 2 runs (8 atoms): 6 s (48 k-points) and 15 s (192 k-points) on 4 vCPUs (AMD EPYC).", "Our DFT code, r²SCAN single point with band energies, 2 runs (8 atoms, 48 k-points): 6 s (bands at 13 k-points) and 16 s (bands at 41 k-points) on 4 vCPUs (AMD EPYC).", "Our DFT code, HSE06 single point with band energies (8 atoms, 54 k-points, bands at 8 k-points): 92 s on 16 vCPUs (Intel Xeon).", "Our DFT code, r²SCAN single point with band energies (8 atoms, 5×5×5 k-mesh, bands at 4 k-points): 7 s on 4 vCPUs (AMD EPYC).", "Our DFT code, r²SCAN DFPT Γ-point phonons, permittivity and Born charges with their ground state (8 atoms, 5×5×5 k-mesh, further k-points of its own for the field's response): 52 s on 16 vCPUs (Intel Xeon).", "pydefect, finite-size charge corrections, 13 runs: 2 to 4 s each on 4 vCPUs, summing to 29 s.", "Its runs, timed or not, include those on the perfect crystal, and the semilocal search for the defect's structures."]}}